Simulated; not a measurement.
{"formula": "Pb2BiAuTe2S3", "space_group": "Pmmn", "property": "phonon spectrum", "method": {"name": "harmonic phonons by finite displacements in r²SCAN+rVV10", "program": "The DFT code for the forces and phonopy 4.13 for the interpolation, with our own scripts for the force constants and sums", "known_error": "In our tests on crystals that r²SCAN makes metals without moments, the entropy at 298 K was typically 2% from the measured one and at worst 13% too low (13 crystals), the highest optical frequency at Γ, without any longitudinal shift, typically 4% and at worst 14% (14), and the zone's boundary wasn't tested."}, "notes": ["The force constants are from frozen waves at 8 distinct wavevectors, on a superlattice that is at least 8 Å across. The softest waves were calculated again with more k-points.", "The electrons are smeared by 0.15 eV, which weakens any anomaly that comes from the Fermi surface.", "The sums over the modes are given whether or not the crystal survives to each temperature, and leave out anharmonicity, thermal expansion and the electrons' part.", "The k-points can move a metal's low modes far: in our tests a denser mesh raised one by half in one metal, and made a large imaginary one real in another.", "An instability that the Fermi surface causes between the calculated wavevectors could be missed, as could a weak one to a uniform strain.", "The Debye temperature is that of a Debye spectrum with the same mean frequency, and can lie far from the usual one, which rests on the sound waves.", "Wavevectors q are in the reciprocal axes of the conventional cell.", "The vibrations are calculated without spin–orbit coupling, which can shift them with such heavy atoms."], "caution": "Some of these results are doubtful; see the notes after them.", "structure": {"origin_choice": 2, "cell": {"a": 4.087, "b": 12.363, "c": 9.434}, "sites": [["Pb", "4e", 0.25, 0.5783, 0.1841], ["Bi", "2a", 0.25, 0.25, 0.1401], ["Au", "2b", 0.25, 0.75, 0.5062], ["Te", "4e", 0.25, 0.1093, 0.4888], ["S", "2a", 0.25, 0.25, 0.8635], ["S", "4e", 0.25, 0.5919, 0.8871]], "relaxed_in": "r²SCAN+rVV10", "starting_structure": "a measured one from the Crystallography Open Database"}, "values": {"has_imaginary_modes": false, "highest_frequency_cm-1": 279, "optical_frequencies_at_gamma_cm-1": [14, 16, 21, 24, 31, 36, 38, 39, 40, 43, 44, 46, 46, 47, 48, 53, 56, 58, 60, 60, 68, 80, 80, 90, 92, 92, 95, 115, 120, 136, 144, 164, 165, 166, 167, 169, 177, 181, 184, 191, 194, 199, 200, 209, 216, 232, 234, 237, 241, 270, 276], "frequencies_at_zone_boundary_cm-1": {"q = (0, 0, 1/2)": [9, 12, 16, 19, 22, 25, 38, 39, 39, 40, 40, 40, 42, 43, 45, 45, 46, 51, 52, 54, 57, 59, 59, 73, 76, 83, 92, 93, 95, 96, 116, 120, 136, 142, 164, 165, 165, 170, 170, 177, 181, 184, 192, 194, 200, 209, 214, 216, 233, 234, 237, 241, 276, 279], "q = (0, 1/2, 0)": [15, 15, 23, 23, 29, 29, 35, 35, 36, 36, 40, 40, 43, 43, 46, 46, 48, 48, 50, 50, 58, 58, 76, 76, 81, 81, 102, 102, 115, 115, 126, 126, 138, 138, 162, 162, 165, 165, 180, 180, 183, 183, 194, 194, 217, 217, 217, 217, 218, 218, 240, 240, 273, 273], "q = (0, 1/2, 1/2)": [23, 23, 30, 30, 32, 32, 34, 34, 34, 34, 40, 40, 44, 44, 46, 46, 47, 47, 54, 54, 58, 58, 76, 76, 81, 81, 103, 103, 115, 115, 126, 126, 138, 138, 163, 163, 165, 165, 180, 180, 183, 183, 195, 195, 202, 202, 217, 217, 223, 223, 242, 242, 277, 277], "q = (1/2, 0, 1/2)": [38, 38, 42, 42, 45, 45, 46, 46, 47, 47, 48, 48, 57, 57, 61, 61, 62, 62, 65, 65, 68, 68, 77, 77, 80, 80, 106, 106, 107, 107, 136, 136, 137, 137, 158, 158, 169, 169, 172, 172, 177, 177, 182, 182, 205, 205, 213, 213, 214, 214, 239, 239, 272, 272], "q = (1/2, 0, 0)": [39, 39, 40, 40, 46, 46, 46, 46, 48, 48, 49, 49, 56, 56, 59, 59, 62, 62, 63, 63, 66, 66, 76, 76, 80, 80, 106, 106, 106, 106, 135, 135, 138, 138, 158, 158, 171, 171, 172, 172, 177, 177, 183, 183, 206, 206, 213, 213, 214, 214, 240, 240, 270, 270], "q = (1/2, 1/2, 1/2)": [39, 39, 44, 44, 44, 44, 46, 46, 48, 48, 49, 49, 51, 51, 59, 59, 59, 59, 64, 64, 67, 67, 87, 87, 90, 90, 98, 98, 104, 104, 106, 106, 132, 132, 170, 170, 174, 174, 174, 174, 188, 188, 193, 193, 194, 194, 205, 205, 228, 228, 230, 230, 272, 272], "q = (1/2, 1/2, 0)": [39, 39, 42, 42, 44, 44, 45, 45, 48, 48, 51, 51, 52, 52, 57, 57, 57, 57, 64, 64, 64, 64, 87, 87, 88, 88, 97, 97, 105, 105, 106, 106, 133, 133, 171, 171, 174, 174, 175, 175, 189, 189, 193, 193, 195, 195, 205, 205, 230, 230, 230, 230, 269, 269]}, "dispersion_cm-1": {"(ζ, 0, 0)": {"ζ = 0": [0, 0, 0, 14, 15, 21, 24, 31, 36, 39, 39, 40, 43, 44, 46, 46, 47, 47, 53, 56, 58, 60, 60, 68, 80, 80, 90, 92, 92, 95, 115, 120, 136, 144, 164, 165, 166, 167, 169, 177, 181, 184, 191, 194, 199, 200, 209, 216, 232, 234, 237, 241, 270, 276], "ζ = 1/4*": [16, 25, 27, 29, 37, 37, 42, 43, 48, 48, 49, 53, 54, 54, 56, 58, 60, 61, 61, 64, 71, 71, 74, 75, 77, 80, 84, 90, 111, 123, 132, 136, 152, 161, 162, 164, 167, 174, 176, 176, 180, 180, 185, 190, 201, 205, 206, 210, 212, 216, 223, 224, 266, 269], "ζ = 1/2": [39, 39, 40, 40, 46, 46, 46, 46, 48, 48, 49, 49, 56, 56, 59, 59, 62, 62, 63, 63, 66, 66, 76, 76, 80, 80, 106, 106, 106, 106, 135, 135, 138, 138, 158, 158, 171, 171, 172, 172, 177, 177, 183, 183, 206, 206, 213, 213, 214, 214, 240, 240, 270, 270]}, "(0, ζ, 0)": {"ζ = 0": [0, 0, 0, 14, 15, 21, 24, 31, 36, 39, 39, 40, 43, 44, 46, 46, 47, 47, 53, 56, 58, 60, 60, 68, 80, 80, 90, 92, 92, 95, 115, 120, 136, 144, 164, 165, 166, 167, 169, 177, 181, 184, 191, 194, 199, 200, 209, 216, 232, 234, 237, 241, 270, 276], "ζ = 1/4*": [7, 14, 20, 23, 24, 24, 29, 32, 33, 35, 40, 42, 42, 44, 46, 46, 46, 48, 52, 53, 57, 69, 73, 79, 81, 84, 84, 96, 100, 102, 120, 136, 140, 153, 156, 164, 164, 165, 166, 178, 179, 183, 190, 192, 196, 208, 213, 217, 225, 234, 240, 245, 271, 275], "ζ = 1/2": [15, 15, 23, 23, 29, 29, 35, 35, 36, 36, 40, 40, 43, 43, 46, 46, 48, 48, 50, 50, 58, 58, 76, 76, 81, 81, 102, 102, 115, 115, 126, 126, 138, 138, 162, 162, 165, 165, 180, 180, 183, 183, 194, 194, 217, 217, 217, 217, 218, 218, 240, 240, 273, 273]}, "(0, 0, ζ)": {"ζ = 0": [0, 0, 0, 14, 15, 21, 24, 31, 36, 39, 39, 40, 43, 44, 46, 46, 47, 47, 53, 56, 58, 60, 60, 68, 80, 80, 90, 92, 92, 95, 115, 120, 136, 144, 164, 165, 166, 167, 169, 177, 181, 184, 191, 194, 199, 200, 209, 216, 232, 234, 237, 241, 270, 276], "ζ = 1/4*": [8, 8, 16, 17, 22, 23, 24, 37, 38, 38, 39, 40, 43, 45, 45, 45, 48, 49, 54, 54, 55, 59, 60, 70, 78, 82, 91, 92, 92, 95, 115, 120, 136, 143, 164, 165, 166, 168, 170, 177, 181, 184, 191, 194, 199, 208, 209, 216, 233, 234, 236, 241, 273, 277], "ζ = 1/2": [9, 12, 16, 19, 22, 25, 38, 39, 39, 40, 40, 40, 42, 43, 45, 45, 46, 51, 52, 54, 57, 59, 59, 73, 76, 83, 92, 93, 95, 96, 116, 120, 136, 142, 164, 165, 165, 170, 170, 177, 181, 184, 192, 194, 200, 209, 214, 216, 233, 234, 237, 241, 276, 279]}}, "density_of_states": {"bin_width_cm-1": 20, "percent_of_modes": [1, 9, 23, 11, 6, 4, 6, 2, 12, 8, 8, 5, 0, 4]}, "mean_frequency_cm-1": 118, "mean_frequency_by_element_cm-1": {"Pb": 55, "Bi": 70, "Au": 95, "Te": 98, "S": 196}, "debye_temperature_of_the_mean_frequency_K": 226, "widest_gap_cm-1": 20, "branch_groups": [{"branches": 52, "range_cm-1": [0, 245], "kinetic_energy_percent": {"S": 31, "Pb": 23, "Te": 23, "Au": 12, "Bi": 11}}, {"branches": 2, "range_cm-1": [265, 279], "kinetic_energy_percent": {"S": 93}}], "zero_point_energy_meV_per_atom": 21.9, "vibrational_free_energy_meV_per_atom": {"50 K": 20, "100 K": 12, "200 K": -18, "298 K": -60, "600 K": -231, "1000 K": -517}, "vibrational_entropy_J_per_K_mol_atoms": {"50 K": 9.9, "100 K": 20.9, "200 K": 35.7, "298 K": 45.2, "600 K": 62.3, "1000 K": 74.9}, "isochoric_heat_capacity_J_per_K_mol_atoms": {"50 K": 12.5, "100 K": 19.1, "200 K": 23.1, "298 K": 24.1, "600 K": 24.7, "1000 K": 24.9}, "isochoric_specific_heat_at_298_K_J_per_g_K": 0.185, "mean_on_site_force_constant_N_per_m": {"Pb": 47, "Bi": 84, "Au": 142, "Te": 89, "S": 76}, "rms_displacement_along_one_axis_at_298_K_Å": null, "rms_displacement_along_one_axis_at_0_K_Å": null, "rms_displacement_by_axis_at_298_K_Å": null}, "ground_state": {"method": "r²SCAN+rVV10", "program": "dft", "energy_above_hull_meV_per_atom": 0, "magnetic_order": "none"}, "notes_on_the_results": {"notes": ["No mode is imaginary at the wavevectors that were calculated. Between them the interpolation dips to 12i cm⁻¹ in a few modes, which is probably its own error. Calculated directly at q = (1/8, 0, 0), where it gave 12i, the lowest mode is 12 cm⁻¹.", "The zone's boundary is listed only where a wave doubles the cell. The softest mode there has 60% of its kinetic energy on Pb and 38% on Bi, and moves the atoms mostly along a. Bi moves furthest.", "The displacements are unsettled and may be far off, and the sums at 50 to 200 K are less sure than the rest, since they rest on the longest waves, which the interpolation makes too soft.", "The dispersion's lines are in the reciprocal axes of the conventional cell, and run from Γ up to the wave that doubles the primitive cell. A point with * is interpolated, which is least sure for the lowest branches, and can make a real mode imaginary. On a superlattice under 10 Å across, a low mode with * can be off by half or more, as one was in our test of HfVGe. Here the interpolation may well make the lowest modes too soft.", "The remaining notes are on the crystal's structure and ground state.", "Learned potentials relaxed some other structures of this formula and put them higher, and DFT didn't calculate them, so one may still be lower."]}, "run_times": {"this_property": ["r²SCAN+rVV10 single point, 104 runs: from 9 s (18 atoms, 96 k-points) to 19 min (144 atoms, 12 k-points) on 16 vCPUs, summing to 5.0 h.", "phonopy, phonon spectrum and thermal properties from given force constants (18 atoms): 2 s on 4 vCPUs (Intel Xeon).", "phonopy, phonon density of states from given force constants (18 atoms): 2 s on 4 vCPUs (Intel Xeon).", "phonopy, phonon dispersion from given force constants (18 atoms): 1 s on 4 vCPUs (Intel Xeon).", "Together these used 79 vCPU-hours."]}}